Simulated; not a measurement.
{"material": "amorphous Bi₅₄Ti₂₇Zn₁₉ oxide", "family": "optical oxide films and glasses", "design": {"base": "Bi", "second": "Ti", "second_percent": 27, "third": "Zn", "third_percent": 19, "fourth": null, "fourth_percent": 0}, "nominal_atomic_percent": {"Bi": 21.26, "O": 60.63, "Ti": 10.63, "Zn": 7.48}, "method": "The learned potential PET-MAD-S 1.6 cooled 6 melts of about 103 atoms (starting temperature 3800 to 4000 K) at 83 to 88 K/ps, with its pressure corrected to DFT's, to 45% of their starting temperature, and then to 300 K in a few ps. r²SCAN+rVV10 then relaxed each glass's atoms and volume at 0 K. Springs kept the hot anions from pairing. So fast a quench leaves more disorder than a real glass has, and the composition may really crystallise or unmix. VASP then calculated the cells in r²SCAN+rVV10 at one k-point, without spin. A cell counts as relaxed if no force is over 0.15 eV/Å. A learned potential proposes how the ions follow a strain or a field, and directions in which it slides are pinned. That can leave one cell's modulus a fifth too high. The moduli are Voigt's averages, an upper bound. Neighbours are counted within 1.32 times the cation's usual distance to its three nearest anions, and their means are over the cations. The mean bond length averages each kind of bond's median. The formation energy is from the elements' crystals and molecules, whose runs had their own cutoff and k-meshes, with no correction. The electrons' responses are plain r²SCAN's. ε∞ and the Born charges are from our DFT code, by perturbation theory on a 3×3×3 mesh, and the ions' part of κ from its r²SCAN+rVV10 forces at one k-point. For the charges and the ions' part, our DFT code first relaxed each cell's atoms and volume again, in r²SCAN+rVV10. ε∞, the other values and any relaxed structure shown are of the cells as VASP had relaxed them. The spectrum is VASP's, of independent electrons on a 2×2×2 mesh, with the empty bands raised by HSE06's shift. Tauc's line is fitted where α is 30,000 to 200,000 per cm, and no gap is given where it ends well below the cells' lowest transitions. The index is at 633 nm, from our DFT code's ε∞, with that spectrum's dispersion.", "check_against_measurements": {"summary": "Against measurements on dense films and bulk glasses of oxides and oxynitrides, this method's mean error, and its root-mean-square error in a change, were: density 1% low and 5% (45 cases); Young's modulus 18% low and 21% (29 cases); index 1% high and 3% (34 cases); dielectric constant κ 3% low and 37% (76 cases); Tauc gap 13% low and 23% (31 cases, and 1 with no value). Over amorphous materials of all sorts, they were 1% high and 2% for 50 bond lengths, and 1% high and 13% for 53 coordination numbers. No formation energy or thermal conductivity was compared. Those cases had ε∞, the Born charges and the forces from VASP, so the index and κ with our DFT code's haven't been compared with measurements.", "properties": {"density": {"bar": "met", "least_change_taken_as_resolved": "12%"}, "Young's modulus": {"bar": "missed, with an error in a change of 21% (23% among films), against a bar of 11% and 64% for predicting no change", "least_change_taken_as_resolved": "26%"}, "refractive index": {"bar": "missed, with an error in a change of 4.1% among films, against a bar of 3.5% and 19% for predicting no change", "least_change_taken_as_resolved": "7%"}, "dielectric constant κ": {"bar": "missed, with an error in a change of 37% (45% among films), against a bar of 15% and 90% for predicting no change", "least_change_taken_as_resolved": "57%"}, "Tauc gap": {"bar": "missed, with an error in a change of 23%, against a bar of 9% and 39% for predicting no change", "least_change_taken_as_resolved": "26%"}, "mean bond length": {"bar": "missed, with an error in a change of 2.7% among films, against a bar of 2% and 22% for predicting no change", "least_change_taken_as_resolved": "4%"}, "mean coordination number": {"bar": "missed, with an error in a change of 13% (15% among films), against a bar of 10% and 69% for predicting no change", "least_change_taken_as_resolved": "17%"}}}, "density_g_per_cm3": {"mean": 7.191, "standard_error": 0.056, "cells": 6}, "youngs_modulus_gpa": {"mean": 63.361, "standard_error": 2.653, "cells": 6}, "refractive_index": {"mean": 2.38, "standard_error": 0.014, "cells": 4}, "static_dielectric_constant": {"mean": 28.245, "standard_error": 1.564, "cells": 4}, "tauc_gap_ev": {"mean": 3.468, "standard_error": 0.044, "cells": 4}, "mean_coordination": {"mean": 5.168, "standard_error": 0.053, "cells": 6}, "mean_bond_length_angstrom": {"mean": 2.145, "standard_error": 0.009, "cells": 6}, "formation_energy_ev_per_atom": {"mean": -1.983, "standard_error": 0.004, "cells": 6}, "reuss_lower_bound_on_youngs_modulus_gpa": 55.709, "neighbours": {"Bi": {"O": {"number": 5.432, "median_distance_angstrom": 2.3}}, "O": {"Bi": {"number": 1.907, "median_distance_angstrom": 2.3}, "Ti": {"number": 0.912, "median_distance_angstrom": 1.911}, "Zn": {"number": 0.535, "median_distance_angstrom": 1.994}}, "Ti": {"O": {"number": 5.197, "median_distance_angstrom": 1.911}}, "Zn": {"O": {"number": 4.37, "median_distance_angstrom": 1.994}}}, "spectrum": {"note": "Near and below the gap it includes the defect states that so fast a quench leaves.", "photon_energy_ev": [2.5, 3.0, 3.5, 4.0, 4.5, 5.0, 5.5, 6.0, 6.5], "epsilon_2": [0.0, 0.0, 0.066, 0.862, 2.687, 4.744, 6.054, 6.782, 6.947]}, "notes_on_the_results": {"remarks": ["HSE06's highest filled and lowest empty levels at Γ, which may be a defect's, lie 3.40, 3.51, 3.41, 3.47 eV apart in the cells. It puts the six levels on each side of the gap 0.88 eV further apart, on average, than r²SCAN does.", "Tauc's line is fitted to the cells' mean r²SCAN spectrum of independent electrons, raised by that much, where α is 30,000 to 200,000 cm⁻¹. α first reaches 10,000 cm⁻¹ at 3.65 eV and 100,000 cm⁻¹ at 4.20 eV.", "The cells' own indices are 2.383, 2.369, 2.352, 2.417, and those cells' mean density is 7.201 g/cm³."]}, "run_times": ["r²SCAN response to a field in our DFT code, 8 runs (102 to 104 atoms): 33 to 40 s each on one H100.", "r²SCAN+rVV10 relaxation in our DFT code, 4 runs (102 to 104 atoms): 91 to 183 s each on 8 vCPUs (AMD EPYC, Intel Xeon).", "r²SCAN+rVV10 force constants in our DFT code, along moves proposed by the learned potential PET-MAD-S 1.6, 4 runs (102 to 104 atoms): 148 to 554 s each on 8 vCPUs (AMD EPYC)."]}